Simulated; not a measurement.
{"property": "binding of a point defect to a dislocation", "host": "CdTe", "host_structure": "zinc-blende", "dislocation": "30° Shockley partial", "burgers_vector": "1/6⟨112⟩, 2.68 Å long", "line": "⟨110⟩", "glide_plane": "{111}", "core": "Te core", "form": "another bonding, which relaxed from the start 'glide set, with its core atoms paired along the line'", "defect": "Te vacancy", "series": ["Substitutes for Te, and its vacancy, at the 30° Shockley partial (Te core) in CdTe, by defect", "Te vacancy at the dislocations of CdTe, by dislocation"], "definition": "The defect's energy in the perfect crystal less that at its best place found at the core, each over the same cell without it, so that a positive value means attraction. The defect is defined by the atoms added and removed, and may take any shape. The main value has the Fermi level 57% of the way up each method's own gap, which is about as near to the middle as the clean cores stay neutral in HSE06, and on each side the charge that HSE06 makes stable there, among those found. The cores' own bands keep their filling.", "cell": "A periodic cell of 576 atoms, 18.5 Å long along the line, has two straight dislocations of opposite sign, joined by a ribbon of intrinsic stacking fault. Each lies 22 Å from the nearest other, and the cell was strained to cancel its mean stress, except along the line. The two cores are chemically unlike, and can carry opposite charges, which shifts each one's electrostatic potential. One dislocation takes the defect.", "method": "Plane-wave PAW DFT in our DFT code, at 0 K, with no vibrations or spin–orbit coupling. Every run has a cutoff of 330 eV (the middle of its fade, and below the program's default for many elements), with our DFT code's larger frozen core for Cd and Te, and Gaussian smearing of 0.01 eV. r²SCAN relaxed the structures, at its own lattice. The values in HSE06 and a dielectric-dependent r²SCAN hybrid (13.3% exact exchange, which is 1/ε∞ in r²SCAN) are single points on those. Each supercell's energy follows our DFT code's search for lower electronic states, magnetic ones included. The reference is a perfect supercell of 576 atoms with the same length along the line. Forces are under 0.02 eV/Å, at the k-point (¼, ¼, ¼). Charged cells have Kumagai and Oba's correction, with r²SCAN's static permittivity (a mean of 10.7), and the two cells are aligned by the potential at the atoms farthest from the cores. A charge counts only where our own test finds its carriers bound to the defect, and not spread through the cell or along a core. A carrier that only a hybrid's own relaxation would trap is missed.", "search": "At the core the learned potential PET-MAD made 68 relaxations, from unlike sites and from random leaps. At each charge of the main search another learned potential relaxed 48 starts. In 108 more in all, a neighbour had filled the vacancy. DFT relaxed 30 structures: the lowest of those and some sites picked for their strain or bonding, and at other charges its own lowest and some with a bond opened. The perfect crystal was searched likewise, with 16 in DFT.", "known_errors": "This kind of calculation missed its small check against measurements. In Si, r²SCAN binds neutral O 44% and neutral B 90% more strongly than measured, and neutral Au 53% more weakly, though measurements average over sites. A weaker check of sites, mostly against images of nitride alloys, passed with 9 of 10: in eight cases in GaN, AlN and diamond (four from one experiment) r²SCAN puts the solute on the observed side of the core, as its size alone would, and in GaN it picks the dislocation that gathers more Al, but not the one that gathers more Mg. Binding energies in other hosts, and the charge levels, are unchecked. In 15 repeats, a cell with 1.8 times the atoms changed r²SCAN's binding by 0.025 eV (3%) on average, and by up to 0.08 eV (20%) for a charged dopant in GaAs. In 5, a longer line changed it by 0.016 eV (1%) on average. In 29 random cases, two searches from different seeds, one twice as wide and neither with exchanges of atoms, gave main values within 0.05 eV in 25. For a vacancy and an interstitial in SiC they differed by 0.6 and 0.7 eV (19 and 66%). In 6 cases the energy at some charge differed by over 0.1 eV, so the other charges and the levels are less sure. On 67 bindings in 14 semiconductors, r²SCAN in VASP differed by 0.024 eV (2%) on average, and at most by 0.18 eV (43%), for Cu in InP. That leaves out five in which VASP ended in another spin state, and those in which it gave no value. In 58 tests of r²SCAN, PBEsol and RPBE on small cells, these settings gave forces within 0.5% of those at 600 eV with the default cores.", "doubts": ["A charged defect's binding here includes the electrostatic potential of a charged line, which depends on the distance to the other core, and in a real crystal on its screening."], "charge": {"at_the_core": 2, "in_the_perfect_crystal": 2}, "binding_energy_eV": {"r²SCAN": 1.66, "HSE06": 1.71, "dielectric-dependent r²SCAN hybrid": 1.71}, "agreement": "All find attraction. They span 0.05 eV, or 3% of their mean size.", "by_charge": {"+3": {"r²SCAN at the core": "3 Cd + 1 Te at 3.29–3.63 Å from the defect's middle, 1.0 μB, but not stable while the clean core is neutral, so the core itself may hold these carriers", "r²SCAN in the perfect crystal": "not calculated"}, "+2": {"r²SCAN at the core": "2 Te + 3 Cd at 3.05–3.74 Å from the defect's middle, 0.0 μB", "r²SCAN in the perfect crystal": "4 Cd at 3.58–3.59 Å from the defect's middle, 0.0 μB", "binding_eV": {"r²SCAN": 1.66, "HSE06": 1.71}}, "+1": {"r²SCAN at the core": "2 Cd at 2.37–2.62 Å from the defect's middle, 1.0 μB, and metastable, as freeing carriers to a band gains 0.46 eV", "r²SCAN in the perfect crystal": "2 Cd at 2.53–2.57 Å from the defect's middle, 1.0 μB, and metastable, as freeing carriers to a band gains 0.15 eV"}, "0": {"r²SCAN at the core": "2 Cd at 1.91–2.23 Å from the defect's middle, 0.0 μB", "r²SCAN in the perfect crystal": "2 Cd at 1.94–1.97 Å from the defect's middle, 0.0 μB", "binding_eV": {"r²SCAN": 1.02, "HSE06": 1.04}}, "−1": {"r²SCAN at the core": "not calculated", "r²SCAN in the perfect crystal": "4 Cd at 2.09–2.13 Å from the defect's middle, 1.0 μB, and metastable, as freeing carriers to a band gains 0.31 eV"}, "−2": {"r²SCAN at the core": "leaves electrons in a band", "r²SCAN in the perfect crystal": "4 Cd at 2.14–2.17 Å from the defect's middle, 0.0 μB, and metastable, as freeing carriers to a band gains 0.36 eV"}}, "charge_levels": {"about": "Transitions between the charges that count, in eV above the perfect crystal's valence edge, so with no shallow, hydrogen-like ones. HSE06 has only the charges that r²SCAN makes stable in or near its gap, at the core or in the crystal. The core's are given only within the window in which the clean core stays neutral, as judged by the clean array's bands and by opening or forming a bond to trap two carriers, with like trials of one. Here it's narrowed by a deeper trap, which separate runs found by relaxing a guest's charged form without the guest.", "r²SCAN": {"crystal's_gap": 1.17, "in_the_perfect_crystal": {"+2/0": 0.78}, "window": [0.55, 1.12], "at_the_core": "none found", "binding_eV_with_the_Fermi_level_at_the_window's_ends": [1.66, 1.02]}, "HSE06": {"crystal's_gap": 1.52, "in_the_perfect_crystal": {"+2/0": 1.12}, "window": [0.86, 1.46], "at_the_core": "none found", "binding_eV_with_the_Fermi_level_at_the_window's_ends": [1.71, 1.04]}}, "structures_in_r²SCAN": {"about": "Of the main states. Atoms are given in Å from the middle of the defect, with z along the line, and at the core y normal to {111}. The crystal's nearest neighbours are 2.84 Å apart.", "clean_core": {"period_ang": 9.27, "in_9.27_ang_of_line": {"rings_of_3_4_5_or_7_atoms": {"4": 1}, "atoms_without_their_four_usual_neighbours": {"Te bonded to 3 Cd": 2}}, "shortest_and_longest_bonds_ang": {"Cd–Te": [2.76, 2.94]}, "least_and_greatest_bond_angle_deg": [84, 134]}, "at_the_core": {"ang_from_the_core's_middle": 2.1, "side": "level with its middle", "clean_site's_Voronoi_volume_percent_over_the_crystal's": -1.4, "clean_site's_neighbours": {"Cd": 4}, "electron's_potential_energy_at_the_clean_site_over_the_far_atoms'_eV": 0.56, "nearest_atoms": "2 Te + 3 Cd at 3.05–3.74 Å from the defect's middle", "ang_off_its_site": 0.13, "host_atoms_that_moved_over_0.3_bonds": 2, "moment_added_to_the_cell_muB": 0.0, "charge_correction_eV": 0.25, "atoms": ["Te -0.35 -0.17 3.02", "Cd -3.12 1.08 0.03", "Cd 2.90 0.99 -1.49", "Cd -0.07 -3.60 -0.57", "Te 3.60 -0.04 1.02", "Cd 2.18 0.91 3.35", "Te -2.18 3.71 0.25", "Te 1.93 3.63 -1.79", "Te 1.26 -3.91 1.81", "Te 0.06 -0.05 -4.52", "Te -3.89 -0.01 -2.43", "Cd 0.62 4.55 0.55", "Te -2.83 -3.82 -0.31", "Te -4.15 -0.03 2.33", "Cd -0.20 -2.73 4.06", "Cd 3.86 -2.87 1.34", "Te 1.27 -3.88 -2.95"]}, "in_the_perfect_crystal": {"nearest_atoms": "4 Cd at 3.58–3.59 Å from the defect's middle", "ang_off_its_site": 0.0, "host_atoms_that_moved_over_0.3_bonds": 0, "moment_added_to_the_cell_muB": 0.0, "charge_correction_eV": 0.25, "atoms": ["Cd -1.69 1.20 -2.92", "Cd -1.69 1.19 2.92", "Cd 3.38 1.20 0.00", "Cd 0.00 -3.59 0.00", "Te 0.04 -0.03 -4.68", "Te 0.04 -0.03 4.68", "Te -1.33 3.86 2.31", "Te -1.33 3.86 -2.31", "Te 2.67 3.86 0.00", "Te -4.09 -0.03 2.31", "Te -4.09 -0.03 -2.31", "Te 4.05 -0.03 2.38", "Te 1.38 -3.81 -2.38", "Te 4.05 -0.03 -2.38", "Te -2.75 -3.81 0.00", "Te 1.38 -3.81 2.38"]}}, "run_times": ["r²SCAN relaxation of the host alone in the dipole's cell, with a search for lower electronic states, in our DFT code (576 atoms): 81 s on one H200.", "a search of a defect's sites and shapes, with the learned potential PET-MAD, 2 runs (576 atoms): 233 to 324 s each on 16 vCPUs (AMD EPYC).", "r²SCAN relaxation of the defect in the dipole's cell, with a search for lower electronic states, in our DFT code, 30 runs (575 atoms): 70 to 243 s each on one H100.", "relaxations with a learned potential, and not DFT, 17 runs (575 atoms): 6 to 19 s each on one shared H100.", "HSE06 single point of the defect in the dipole's cell, with a search for lower electronic states, in our DFT code, 3 runs (575 atoms): 171 to 180 s each on one H100.", "HSE06 single point of the host alone in the dipole's cell, with a search for lower electronic states, in our DFT code (576 atoms): 143 s on one H200.", "r²SCAN relaxation of carriers that the clean core traps, in the dipole's cell, with a search for lower electronic states, in our DFT code, 7 runs (576 atoms): 87 to 180 s each on one H100.", "HSE06 single point of carriers that the clean core traps, in the dipole's cell, with a search for lower electronic states, in our DFT code, 3 runs (576 atoms): 159 to 165 s each on one H100.", "r²SCAN relaxation of the host after the guest has left, in the dipole's cell, with a search for lower electronic states, in our DFT code, 2 runs (576 atoms): 91 to 116 s each on one H100.", "dielectric-dependent r²SCAN hybrid single point of the defect in the dipole's cell, with a search for lower electronic states, in our DFT code (575 atoms): 252 s on one H100.", "dielectric-dependent r²SCAN hybrid single point of the host alone in the dipole's cell, with a search for lower electronic states, in our DFT code (576 atoms): 204 s on one H200.", "r²SCAN relaxation of the host alone in the perfect supercell, with a search for lower electronic states, in our DFT code (576 atoms): 61 s on one H100.", "r²SCAN relaxation of the defect in the perfect supercell, with a search for lower electronic states, in our DFT code, 16 runs (575 atoms): 71 to 184 s each on one H100.", "HSE06 single point of the defect in the perfect supercell, with a search for lower electronic states, in our DFT code, 3 runs (575 atoms): 177 to 183 s each on one H100.", "HSE06 single point of the host alone in the perfect supercell, with a search for lower electronic states, in our DFT code (576 atoms): 135 s on one H200.", "dielectric-dependent r²SCAN hybrid single point of the defect in the perfect supercell, with a search for lower electronic states, in our DFT code (575 atoms): 248 s on one H100.", "dielectric-dependent r²SCAN hybrid single point of the host alone in the perfect supercell, with a search for lower electronic states, in our DFT code (576 atoms): 201 s on one H200."]}